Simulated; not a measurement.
{"material": "amorphous Co₅₆Fe₂₃B₂₁", "nominal_atomic_percent": {"B": 21.0, "Co": 56.0, "Fe": 23.0}, "how_its_cells_were_made": "The learned potential PET-OMat-S 1.0 cooled 4 melts of about 100 atoms (starting temperature 2400 to 2800 K) at 66 to 77 K/ps, with its pressure corrected to DFT's, to 45% of their starting temperature, and then to 300 K in a few ps. VASP, in r²SCAN at one k-point, with collinear spin from a ferromagnetic start, then relaxed each glass's atoms and volume at 0 K. So fast a quench leaves more disorder than a real glass has, and the composition may really crystallise or unmix.", "cell": "Number 2 of 4. One cell's values scatter about the glass's.", "atoms_in_the_cell": {"B": 21, "Co": 57, "Fe": 23}, "structure": {"method": "A learned potential's quench, relaxed in r²SCAN by VASP.", "cubic_cell_side_angstrom": 10.017, "positions_angstrom": {"B": [[5.12, 3.11, 5.92], [6.08, 8.95, 2.18], [0.37, 5.3, 9.54], [0.79, 7.72, 6.45], [2.97, 2.74, 3.82], [7.35, 5.84, 9.84], [6.54, 4.07, 3.55], [9.05, 8.3, 2.15], [3.84, 0.78, 7.06], [7.09, 1.51, 0.48], [4.19, 5.58, 8.91], [0.38, 4.82, 3.0], [4.68, 2.32, 7.46], [3.64, 2.9, 2.18], [3.2, 6.09, 2.27], [1.27, 6.9, 9.52], [9.74, 0.37, 7.54], [1.99, 3.79, 7.01], [8.28, 6.85, 4.71], [1.63, 9.64, 3.84], [6.94, 9.45, 5.46]], "Co": [[0.75, 2.0, 6.69], [4.36, 8.79, 6.65], [2.09, 9.04, 9.85], [0.44, 9.85, 5.66], [5.64, 0.9, 1.97], [7.68, 2.54, 2.43], [2.06, 5.76, 6.29], [1.75, 6.28, 3.78], [3.46, 4.46, 0.76], [9.39, 4.31, 1.08], [2.29, 4.23, 2.79], [0.17, 8.57, 8.34], [1.05, 7.95, 1.9], [5.5, 5.6, 0.46], [9.07, 3.66, 6.45], [9.12, 6.4, 2.8], [5.77, 4.97, 5.41], [7.71, 7.43, 8.49], [8.64, 2.15, 8.38], [1.45, 1.53, 4.22], [3.65, 1.63, 0.52], [0.87, 0.99, 9.15], [2.23, 5.07, 8.71], [9.95, 5.95, 5.28], [6.11, 1.41, 8.71], [4.77, 4.83, 2.87], [4.89, 3.46, 9.23], [2.07, 9.9, 7.36], [7.71, 8.48, 3.72], [8.06, 0.88, 6.47], [7.22, 3.5, 9.91], [4.97, 7.65, 8.97], [4.2, 6.77, 4.44], [3.3, 0.16, 5.05], [9.75, 9.32, 0.56], [4.02, 4.27, 7.24], [7.1, 2.91, 5.13], [8.54, 4.82, 8.61], [0.14, 6.29, 7.74], [5.52, 3.13, 1.45], [6.1, 5.6, 8.09], [1.5, 0.57, 1.64], [1.3, 5.72, 1.27], [0.25, 2.74, 2.67], [3.48, 4.47, 4.89], [2.77, 2.32, 8.33], [8.62, 4.36, 3.98], [3.22, 6.9, 0.35], [4.1, 9.92, 8.83], [4.97, 7.24, 2.11], [8.26, 9.99, 8.99], [7.14, 0.79, 3.98], [4.27, 6.51, 6.75], [6.24, 9.36, 0.0], [2.36, 8.09, 5.39], [9.69, 0.17, 3.08], [2.47, 7.58, 7.95]], "Fe": [[6.44, 9.25, 7.56], [0.12, 8.07, 4.2], [5.61, 1.05, 6.02], [3.0, 8.34, 3.04], [6.7, 3.37, 7.37], [7.23, 7.46, 1.23], [9.18, 1.95, 4.65], [7.9, 5.7, 6.48], [9.27, 6.88, 0.28], [6.59, 6.32, 3.63], [0.49, 3.46, 8.6], [3.11, 2.32, 5.89], [1.08, 3.82, 4.94], [5.24, 9.11, 4.09], [5.12, 2.38, 3.91], [7.81, 10.0, 1.7], [7.31, 4.99, 1.83], [8.64, 8.32, 6.38], [3.42, 0.85, 2.88], [6.36, 7.44, 5.78], [9.28, 1.85, 0.69], [1.63, 2.94, 0.69], [4.1, 9.2, 1.1]]}}, "density": {"method": "The volume that VASP's r²SCAN gave after the learned potential's quench.", "known_error": "Against 31 measured amorphous metals it was 3% high on average, and its root-mean-square error in a change was 9%.", "g_per_cm3": 8.05}}